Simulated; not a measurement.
{"formula": "CaLa3Si8", "space_group": "P-4m2", "property": "relaxed structure and formation energy", "method": {"name": "r²SCAN", "program": "dft", "known_error": "On alloys and other crystals with few anions or none in our tests, it missed measured formation enthalpies by 0.05 eV per atom and volumes by 1.5% on average. Its competing phases and elements may have used one too. Put on one zero, their energies agreed within 0.13 meV per atom in nine of ten, but about one magnetic run in fifty ended in another state."}, "notes": ["A learned potential took the relaxation's first steps, and DFT finished it. No distortion of lower symmetry was looked for, except any that an order of spins or orbitals brings, so the crystal may be unstable against one.", "The hull is built from a list of measured and predicted phases of these elements, in the same method. Most of those were relaxed by a learned potential and then loosely by DFT, which in a few left the potential's cell as it was.", "The states at the Fermi level are averaged over about 0.1 eV.", "A label such as La1 counts that element's sites, in the structure's order.", "The formation energy is relative to fcc Ca, double hcp La and diamond Si.", "Our list of phases has no other structure of this formula, so none was compared.", "The relaxed crystal is itself among the listed phases, one from the Materials Project."], "structure": {"cell": {"a": 4.38, "c": 13.526}, "sites": [["Ca", "1a", 0, 0, 0], ["La", "1c", 0.5, 0.5, 0.5], ["La", "2g", 0, 0.5, 0.2474], ["Si", "2e", 0, 0, 0.4142], ["Si", "2f", 0.5, 0.5, 0.0852], ["Si", "2g", 0, 0.5, 0.6658], ["Si", "2g", 0, 0.5, 0.8371]], "relaxed_in": "r²SCAN", "before_relaxation": {"source": "a calculated one from the Materials Project", "space_group": "P-4m2", "cell": {"a": 4.265, "c": 14.162}, "sites": [["Ca", "1a", 0, 0, 0], ["La", "1c", 0.5, 0.5, 0.5], ["La", "2g", 0, 0.5, 0.2492], ["Si", "2e", 0, 0, 0.4155], ["Si", "2f", 0.5, 0.5, 0.0835], ["Si", "2g", 0, 0.5, 0.6662], ["Si", "2g", 0, 0.5, 0.8353]]}}, "values": {"formation_energy_eV_per_atom": -0.634, "energy_above_hull_meV_per_atom": 3, "cohesive_energy_eV_per_atom": 4.9, "band_gap_eV": 0.0, "states_at_fermi_level_per_eV_per_atom": 0.38, "unenhanced_sommerfeld_coefficient_mJ_per_K2_per_mol_of_atoms": 0.89, "density_g_per_cm3": 4.36, "volume_Å3_per_atom": 21.63, "magnetic_order": "none", "dimensions_of_bonding": 3, "is_polar": false, "nearest_neighbours_Å": {"Si–Si": 2.31, "La–Si": 3.1, "Ca–Si": 3.11}, "neighbours": {"Ca": "12 Si (4 at 3.11 and 8 at 3.30 Å)", "La1 and La2": "12 Si at 3.10 to 3.31 Å", "Si1 and Si3": "3 Si at 2.32 to 2.44 Å and 6 La at 3.13 to 3.31 Å", "Si2": "3 Si (1 at 2.31 and 2 at 2.43 Å), 2 La at 3.10 Å and 4 Ca at 3.30 Å", "Si4": "3 Si (1 at 2.32 and 2 at 2.43 Å), 2 Ca at 3.11 Å and 4 La at 3.30 Å"}, "shortest_distances_of_other_pairs_Å": {"Ca–La": 4.0}, "lowest_mixture_of_other_formulas": [{"formula": "LaSi2", "space_group": "I4_1/amd", "share_of_atoms": 0.5, "formation_energy_eV_per_atom": -0.705, "structure_is_from": "the Materials Project"}, {"formula": "CaLaSi4", "space_group": "I-4m2", "share_of_atoms": 0.5, "formation_energy_eV_per_atom": -0.568, "structure_is_from": "the Materials Project"}], "energy_above_that_mixture_meV_per_atom": 3}, "notes_on_the_results": {"notes": ["No lower state came from starting with parallel or opposed spins."]}, "run_times": {"relaxation_and_ground_state": ["r²SCAN single point, 8 runs: from 9 s (12 atoms, 32 k-points, spin-polarised) to 35 s (24 atoms, 64 k-points, spin-polarised, light settings) on 4 vCPUs, summing to 2.8 min.", "r²SCAN single point, 2 runs (24 atoms, 64 k-points, spin-polarised, light settings): 13 to 23 s each on 16 vCPUs (AMD EPYC).", "r²SCAN relaxation (12 atoms, 144 k-points, 6 steps): 27 s on 4 vCPUs (Intel Xeon 6975P-C).", "r²SCAN single point with band energies (12 atoms, 243 k-points, bands at 103 k-points): 32 s on 4 vCPUs (Intel Xeon 6975P-C).", "Together these used 25 vCPU-minutes."]}}